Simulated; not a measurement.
{"formula": "AgUVO6", "space_group": "P2_1/c", "property": "spin–orbit splittings at the band edges", "method": {"name": "r²SCAN with spin–orbit coupling", "program": "dft", "known_error": "In our tests on 11 semiconductors with no atom heavier than tellurium, r²SCAN's split-off energies were typically 5% under the measured ones (in Carrier and Wei, arXiv:cond-mat/0403409), while its gaps are usually too narrow, and its spin splittings have had only one test against measurement (Sakano et al., arXiv:1205.3005)."}, "notes": ["The bands, and so the gap, were made self-consistent with spin–orbit coupling, with no atom moved.", "The crystal has an inversion, which with time reversal keeps every level twofold, so no band's spins are split.", "Coordinates of k are in the reciprocal axes of the conventional cell.", "The remaining notes are on the crystal's structure and ground state.", "Where empty 5f levels set the gap, that in r²SCAN can be far narrower than a hybrid functional's, and we haven't tested it against measurement.", "With spin–orbit coupling a gap in r²SCAN is usually too narrow, so it needn't be nearer the real one than the gap without."], "caution": "The crystal's structure or ground state is in some doubt; see the notes after the results.", "structure": {"cell": {"a": 6.083, "b": 8.304, "c": 10.442, "beta": 95.39}, "sites": [["Ag", "4e", 0.0228, 0.2161, 0.3206], ["U", "4e", 0.4885, 0.0197, 0.1839], ["V", "4e", 0.3686, 0.6494, 0.9617], ["O", "4e", 0.1166, 0.6398, 0.9964], ["O", "4e", 0.2053, 0.0869, 0.1557], ["O", "4e", 0.2274, 0.0491, 0.7832], ["O", "4e", 0.3745, 0.71, 0.7924], ["O", "4e", 0.4501, 0.0615, 0.3989], ["O", "4e", 0.4539, 0.6525, 0.5089]], "relaxed_in": "r²SCAN", "starting_structure": "a measured one from the Crystallography Open Database"}, "values": {"r²SCAN_gap_without_the_coupling_eV": 1.85, "r²SCAN_gap_with_the_coupling_eV": 1.58, "valence_top_at": "near k = (0.08, 0, 0.17)", "conduction_bottom_at": "Γ", "valence_spin_splitting_meV": 0, "valence_spin_splitting_coefficient_α_eV_Å": 0, "conduction_spin_splitting_meV": 0, "conduction_spin_splitting_coefficient_α_eV_Å": 0}, "ground_state": {"method": "r²SCAN", "program": "dft", "energy_above_hull_meV_per_atom": 0, "magnetic_order": "none"}, "notes_on_the_results": {"notes": ["Without the coupling, neither edge is a threefold level that lies clear of the other bands, so no split-off energy is given.", "The remaining notes are on the crystal's structure and ground state.", "The ground state's band edges weren't searched for again with spin–orbit coupling, so its gap with that may be too wide."]}, "run_times": {"this_property": ["r²SCAN+SOC single point with band energies (36 atoms, 24 k-points, with a search for the band edges over many further k-points): 85 s on 16 vCPUs (Intel Xeon)."]}}